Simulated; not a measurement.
{"formula": "C16H12Cl4CuN2O5", "space_group": "P-1", "property": "Bader charges", "method": {"name": "r²SCAN+rVV10, with Bader's analysis of the density", "program": "our DFT code", "known_error": "In our tests on over 100 crystals, our DFT code's and VASP's mean charges of an element differed by 0.01 e in the median, and by about 0.3 e at most, in perchlorates, where our DFT code's match a calculation with all the electrons."}, "notes": ["Sites are numbered by element in the order of the structure's list, and are given only where an element's atoms differ by 0.05 e or more.", "A Bader charge is not an oxidation state: in a salt it's usually smaller, and in an alloy it also counts how the atoms share the space.", "Our own script averages the atoms' charges, and gives any maximum of the density on a bond between two like atoms of a non-metal or metalloid to those atoms.", "The remaining notes are on the crystal's structure and ground state.", "r²SCAN binds monovalent Cu in oxides too weakly against divalent Cu and the metal, by about 0.1 eV for each Cu atom in our test against measurement. So it makes Cu₂O unstable against CuO and Cu, though the real one is stable. r²SCAN binds monovalent Cu in halides too weakly against divalent Cu and the metal, by 0.3 to 0.5 eV for each Cu atom in our tests against measurement. So it makes the real CuCl, CuBr and CuI unstable, and halides with less Cu too stable.", "Without a U, the gap in r²SCAN+rVV10 of a compound with moments on an open d shell can be several times too narrow.", "r²SCAN+rVV10 can choose the wrong magnetic order, or give one to a crystal that really has none."], "caution": "The crystal's structure or ground state is in some doubt; see the notes after the results.", "structure": {"cell": {"a": 8.134, "b": 10.712, "c": 11.661, "alpha": 67.34, "beta": 76.93, "gamma": 74.3}, "sites": [["N", "2i", 0.1762, 0.4573, 0.3557], ["N", "2i", 0.3158, 0.2723, 0.5523], ["H", "2i", 0.0176, 0.7589, 0.1445], ["H", "2i", 0.0408, 0.8114, 0.8625], ["H", "2i", 0.0771, 0.8506, 0.2954], ["H", "2i", 0.0847, 0.5034, 0.191], ["H", "2i", 0.1851, 0.7964, 0.5008], ["H", "2i", 0.178, 0.0298, 0.4525], ["H", "2i", 0.1937, 0.0053, 0.595], ["H", "2i", 0.3225, 0.623, 0.6822], ["H", "2i", 0.4298, 0.0714, 0.642], ["H", "2i", 0.4513, 0.3694, 0.7992], ["H", "2i", 0.4165, 0.3317, 0.1578], ["H", "2i", 0.5199, 0.1252, 0.8054], ["Cu", "2i", 0.2355, 0.2498, 0.4146], ["C", "2i", 0.0715, 0.6899, 0.2293], ["C", "2i", 0.0983, 0.1826, 0.1151], ["C", "2i", 0.1029, 0.7406, 0.3126], ["C", "2i", 0.1089, 0.5469, 0.254], ["C", "2i", 0.1656, 0.1483, 0.2394], ["C", "2i", 0.1736, 0.6473, 0.4215], ["C", "2i", 0.2084, 0.5059, 0.4382], ["C", "2i", 0.2151, 0.6875, 0.5134], ["C", "2i", 0.285, 0.4058, 0.5438], ["C", "2i", 0.2911, 0.5915, 0.6133], ["C", "2i", 0.3304, 0.4476, 0.6309], ["C", "2i", 0.3997, 0.1758, 0.6431], ["C", "2i", 0.3912, 0.8269, 0.728], ["C", "2i", 0.4142, 0.3429, 0.7291], ["C", "2i", 0.4505, 0.2079, 0.7339], ["C", "2i", 0.4513, 0.7244, 0.8535], ["O", "2i", 0.1561, 0.2542, 0.2672], ["O", "2i", 0.1521, 0.075, 0.5158], ["O", "2i", 0.2092, 0.0256, 0.3035], ["O", "2i", 0.2367, 0.8875, 0.7302], ["O", "2i", 0.5043, 0.8444, 0.6338], ["Cl", "2i", 0.1311, 0.3456, 0.0033], ["Cl", "2i", 0.1827, 0.0506, 0.0488], ["Cl", "2i", 0.3176, 0.6001, 0.929], ["Cl", "2i", 0.444, 0.8218, 0.9493]], "relaxed_in": "r²SCAN+rVV10", "starting_structure": "a measured one from the Crystallography Open Database"}, "values": {"mean_charges_e": {"N": -1.33, "H": 0.21, "Cu": 1.21, "C": 0.38, "O": -1.25, "Cl": -0.23}, "charges_of_unlike_sites_e": {"H1": 0.1, "H2": 0.21, "H3": 0.14, "H4": 0.13, "H5": 0.11, "H6": 0.64, "H7": 0.65, "H8": 0.08, "H9": 0.14, "H10": 0.09, "H11": 0.14, "H12": 0.11, "C1": -0.01, "C2": 0.19, "C3": -0.02, "C4": 0.55, "C5": 1.8, "C6": 0.0, "C7": 0.49, "C8": -0.01, "C9": 0.51, "C10": -0.02, "C11": 0.0, "C12": 0.57, "C13": 1.82, "C14": -0.02, "C15": 0.01, "C16": 0.21}, "mean_basin_volumes_Å3": {"N": 12.9, "H": 5.1, "Cu": 10.4, "C": 9.2, "O": 16.5, "Cl": 28.5}}, "ground_state": {"method": "r²SCAN+rVV10", "program": "our DFT code", "energy_above_hull_meV_per_atom": 263, "magnetic_order": "ferromagnetic", "kind_of_order_is_decided_in_this_method": false}, "notes_on_the_results": {"notes": ["The remaining notes are on the crystal's structure and ground state.", "Its volume ends 6% smaller than in the measured structure from which it began. The calculation leaves out thermal and zero-point expansion.", "The magnetic order is undecided, since the lowest states are too close to rank with confidence."]}, "run_times": {"this_property": ["Our DFT code, r²SCAN+rVV10 single point with Bader charges (80 atoms, 60 k-points, spin-polarised): 6.1 min on 16 vCPUs (Intel Xeon)."]}}